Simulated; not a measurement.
{"formula": "ZnSnP2", "space_group": "I-42d", "property": "electric field gradients and quadrupole couplings", "method": {"name": "r²SCAN", "program": "dft", "known_error": "In our tests on 74 crystals, 83 quadrupole couplings of various elements lay typically 10% from the measured ones, and within 25% four times in five, though small ones can be far off."}, "notes": ["The gradients are for atoms at rest. Vzz is the tensor's principal value of largest size. A coupling is the size of eQVzz/h, for the isotope's tabulated quadrupole moment Q (Stone, IAEA, INDC(NDS)-0833, 2021).", "Spin–orbit coupling is left out, which can move the gradients at and beside Sn. In our tests it moved some heavy elements' by next to nothing, and Bi's in Bi₂Se₃ by over half.", "The remaining notes are on the crystal's structure and ground state.", "The gap in r²SCAN is typically 20 to 30% too narrow, by our tests."], "structure": {"cell": {"a": 5.651, "c": 11.324}, "sites": [["Zn", "4a", 0, 0, 0], ["Sn", "4b", 0, 0, 0.5], ["P", "8d", 0.2283, 0.25, 0.125]], "relaxed_in": "r²SCAN", "starting_structure": "a calculated one from the Materials Project"}, "values": {"sites": {"Zn": {"Vzz_1e21_V_per_m2": -0.198, "asymmetry": 0.0, "Vzz_axis": "along c", "isotope": "67Zn", "quadrupole_coupling_size_MHz": 0.583, "highest_NQR_line_MHz": 0.175}, "Sn": {"Vzz_1e21_V_per_m2": 0.28, "asymmetry": 0.0}, "P": {"Vzz_1e21_V_per_m2": -6.65, "asymmetry": 0.66}}}, "ground_state": {"method": "r²SCAN", "program": "dft", "energy_above_hull_meV_per_atom": 0, "magnetic_order": "none"}, "run_times": {"this_property": ["r²SCAN single point with electric field gradients (8 atoms, 200 k-points): 16 s on 4 vCPUs (Intel Xeon)."]}}